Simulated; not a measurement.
{"formula": "Sc2Mg2Ag3Zn", "space_group": "P-4m2", "property": "plasma frequency and Fermi velocity", "method": {"name": "r²SCAN", "program": "The DFT code and BoltzTraP2 26.3.1", "known_error": "In our tests on 28 metals, its plasma frequencies missed the measured ones by 13% in the median and were mostly too high, most of all in the magnets Fe and FeSn, at 1.7 and 2.6 times the measured."}, "notes": ["BoltzTraP2 interpolated the bands from 354 irreducible k-points. The sums over the Fermi surface are at 300 K, without spin–orbit coupling. The plasma frequency is Drude's, unscreened. All electrons are taken to have one mean free path λ, which isn't calculated. Correlations that make electrons heavier are left out."], "structure": {"cell": {"a": 4.712, "c": 6.69}, "sites": [["Sc", "2g", 0, 0.5, 0.2545], ["Mg", "2g", 0, 0.5, 0.7483], ["Ag", "1a", 0, 0, 0], ["Ag", "1b", 0.5, 0.5, 0], ["Ag", "1c", 0.5, 0.5, 0.5], ["Zn", "1d", 0, 0, 0.5]], "relaxed_in": "r²SCAN", "starting_structure": "a calculated one from the Open Quantum Materials Database"}, "values": {"plasma_frequency_eV": 4.82, "rms_fermi_velocity_1e5_m_per_s": 5.24, "resistivity_times_mean_free_path_1e-16_ohm_m2": 12.1, "lowest_plasma_frequency_eV": 4.76, "highest_plasma_frequency_eV": 4.85, "resistivity_times_mean_free_path_along_best_axis_1e-16_ohm_m2": 11.7, "resistivity_times_mean_free_path_along_worst_axis_1e-16_ohm_m2": 12.9}, "ground_state": {"method": "r²SCAN", "program": "dft", "energy_above_hull_meV_per_atom": 9, "magnetic_order": "none"}, "notes_on_the_results": {"notes": ["The plasma frequency is 4.85 eV in the ab plane and 4.76 along c, with a root mean square of 4.82. On their own k-mesh, these sums have 0.60 states per eV and atom at the Fermi level.", "The resistivity times λ is 11.7 × 10⁻¹⁶ Ω m² in the ab plane and 12.9 along c, with a harmonic mean of 12.1."]}, "run_times": {"this_property": ["r²SCAN single point with band energies, 2 runs (8 atoms, 294 k-points): 20 s (bands at 60 k-points) and 30 s (bands at 144 k-points) on 4 vCPUs (AMD EPYC).", "r²SCAN single point with band energies, 3 runs (8 atoms, 294 k-points): from 14 s (bands at 354 k-points) to 22 s (bands at 320 k-points) on 16 vCPUs (AMD EPYC), summing to 56 s.", "BoltzTraP2, band interpolation and Boltzmann transport, 3 runs (8 atoms, 6 bands): from 4 s (60 irreducible k-points) to 7 s (354 irreducible k-points) on 4 vCPUs (AMD EPYC), summing to 16 s.", "Together these used 19 vCPU-minutes."]}}